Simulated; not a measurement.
{"formula": "Ag2MoTe4O12", "space_group": "C2/c", "property": "elastic stiffness", "method": {"name": "r²SCAN, from the stresses under strains of about 1% with the atoms relaxed, at 0 K", "program": "dft", "known_error": "In our tests of r²SCAN on semiconductors and insulators without moments, the bulk modulus was typically 6% from the measured one (167 crystals), and the shear modulus 4%, mostly too high (57)."}, "notes": ["The constants are the independent ones, in Voigt's notation, with x along a and y in the plane of a and b.", "The first three moduli are a polycrystal's, as Hill's means of Reuss's and Voigt's bounds, and they give the sound speeds and the Debye temperature. The hydrostatic bulk modulus is a single crystal's, in the limit of zero pressure. The minimum conductivity is Cahill's estimate of what vibrations alone would carry in the same solid fully disordered, at high temperature, and isn't the crystal's.", "An elastically stable crystal can still have unstable vibrations.", "The values leave out spin–orbit coupling.", "The remaining notes are on the crystal's structure and ground state.", "r²SCAN puts Cu's and Ag's filled d levels too high, so such a compound's gap is typically 0.8 to 1.5 eV too narrow, and can close."], "structure": {"cell": {"a": 17.642, "b": 5.764, "c": 11.513, "beta": 104.94}, "sites": [["Ag", "8f", 0.2135, 0.2253, 0.2672], ["Mo", "4e", 0, 0.3362, 0.25], ["Te", "8f", 0.0923, 0.2201, 0.5942], ["Te", "8f", 0.1552, 0.3248, 0.9305], ["O", "8f", 0.0107, 0.3746, 0.6336], ["O", "8f", 0.0214, 0.148, 0.1448], ["O", "8f", 0.1086, 0.4016, 0.3338], ["O", "8f", 0.1559, 0.157, 0.7496], ["O", "8f", 0.156, 0.4916, 0.5815], ["O", "8f", 0.2454, 0.0704, 0.0734]], "relaxed_in": "r²SCAN", "starting_structure": "a measured one from the Crystallography Open Database"}, "values": {"bulk_modulus_GPa": 40.6, "shear_modulus_GPa": 15.1, "young_modulus_GPa": 40.3, "poisson_ratio": 0.33, "elastically_stable": true, "elastic_constants_GPa": {"C11": 89.6, "C12": 41.3, "C13": 28.0, "C22": 57.3, "C23": 22.2, "C33": 59.2, "C44": 16.3, "C55": 14.4, "C66": 15.2, "C15": -7.4, "C25": -12.0, "C35": 3.4, "C46": -5.8}, "density_g_per_cm3": 5.96, "hydrostatic_bulk_modulus_GPa": 37.9, "bulk_modulus_bounds_GPa": [37.9, 43.2], "shear_modulus_bounds_GPa": [13.4, 16.8], "universal_anisotropy_index": 1.4, "bulk_over_shear_modulus": 2.68, "young_moduli_along_x_y_z_GPa": [56.9, 29.5, 43.1], "linear_compressibilities_along_x_y_z_per_TPa": [2.47, 14.1, 9.82], "longitudinal_sound_speed_km_per_s": 3.19, "transverse_sound_speed_km_per_s": 1.59, "mean_sound_speed_km_per_s": 1.79, "debye_temperature_K": 216, "minimum_lattice_thermal_conductivity_W_per_m_K": 0.59}, "ground_state": {"method": "r²SCAN", "program": "dft", "energy_above_hull_meV_per_atom": 0, "magnetic_order": "none"}, "run_times": {"this_property": ["r²SCAN relaxation in a fixed cell for the elastic constants, 9 runs (38 atoms, 36 k-points): from 59 s (7 steps) to 4.1 min (10 steps) on 16 vCPUs (Intel Xeon), summing to 20 min."]}}